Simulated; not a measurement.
{"formula": "Na5GdMo4O16", "space_group": "I4_1/a", "property": "lattice thermal conductivity", "of": {"temperature_K": 600}, "method": {"name": "the phonons' Boltzmann equation with three-phonon, four-phonon and isotope scattering but none by spins, and wave-like tunnelling between branches, on forces from r²SCAN", "program": "The DFT code, phono3py 4.13 and FourPhonon 1.3, with our own scripts for the force constants", "known_error": "In our tests near 300 K, some in PBEsol, crystals that were too anharmonic for this method or had imaginary modes came out at 0.3 to 4 times the measured value."}, "notes": ["The crystal is taken as perfectly ordered, and any mixing of its elements on one kind of site, as in a solid solution, would usually lower the conductivity, and greatly if their masses differ widely.", "The forces are those of the ferromagnetic state that was calculated, at 0 K. Heat that the spins carry is left out, and so is their scattering of phonons. That scattering would lower the lattice's part, above all where the spins are disordered. In our test at 300 K, MnF₂, MnO and MnTe, and NiO and Fe₂O₃ with a U, came out at 0.7 to 1.4 times their measured conductivities, but Cr₂O₃ at 3.4 times.", "An element's sites are numbered in the order in which the structure lists them.", "Wavevectors q are in the reciprocal axes of the conventional cell.", "The remaining notes are on the crystal's structure and ground state.", "In a wide-gap oxide of Ti, V, Nb, Ta, Mo or W, the gap in r²SCAN is typically 0 to 15% below the measured edge of absorption, by our tests.", "r²SCAN can choose the wrong magnetic order, or give one to a crystal that really has none."], "caution": "Some of these results are doubtful; see the notes after them.", "structure": {"origin_choice": 2, "cell": {"a": 11.432, "c": 11.368}, "sites": [["Na", "4a", 0, 0.25, 0.125], ["Na", "16f", 0.1215, 0.0459, 0.843], ["Gd", "4b", 0, 0.25, 0.625], ["Mo", "16f", 0.0943, 0.0686, 0.3611], ["O", "16f", 0.0297, 0.3983, 0.2746], ["O", "16f", 0.061, 0.3636, 0.7913], ["O", "16f", 0.0838, 0.4313, 0.562], ["O", "16f", 0.1803, 0.4656, 0.9822]], "relaxed_in": "r²SCAN", "starting_structure": "a calculated one from the Materials Project"}, "values": {"conductivity_W_per_m_K": null}, "ground_state": {"method": "r²SCAN", "program": "dft", "energy_above_hull_meV_per_atom": 0, "magnetic_order": "ferromagnetic", "kind_of_order_is_decided_in_this_method": false}, "notes_on_the_results": {"notes": ["The conductivity isn't settled, since at 600 K the calculated widths of its phonons are on average 9.0% of their frequencies, and we trust this perturbation theory only up to 8%. The fitted force constants give no imaginary phonon.", "The solution itself came to 1.01 W/(m K), as a mean over directions. That and the figures below may be far off, and count as no values. In our tests, crystals that were too anharmonic mostly came out at 0.4 to 0.9 times their measured conductivities, but CuI at 4 times. The force constants were fitted to the forces in 36 randomly displaced supercells, with Born charges found by perturbation theory with PBEsol+U, on the crystal as relaxed in that, with a U of 4.38 eV on Mo.", "By direction, the solution came to 1.00 W/(m K) in the plane of a and b, and 1.04 along c.", "The heat capacity is 2.66 MJ/(m³ K). In displacements as large as classical thermal motion's, the cubic forces are 22% of the harmonic ones. The strongest bonds set that figure, which says little of a loosely held atom. Over all the modes, most of which carry little heat, the phonons' widths are on average 9.0% of their frequencies. Four-phonon collisions make 17% of the scattering of those that carry the heat.", "Half of the heat is carried by phonons below 38 cm⁻¹, and nine tenths below 224, in a spectrum that reaches 948 and whose widest gap runs from 418 to 755. Half is carried by free paths of over 7.9 nm, in modes that hold 0.35% of the heat capacity. Half is carried by phonons that are faster than 2.2 km/s, and half by those that live longer than 3.0 ps. These medians follow whichever modes still carry the heat, so more scattering can raise them.", "By frequency, in steps of 100 cm⁻¹ from zero, the shares of the heat are 83, 6, 2, 1, 0, 0, 0, 1 and 6%. By branch, counted from the lowest at each wavevector, the first 6 carry 23, 23, 26, 2, 2 and 1%, and the other 150 together 22%.", "These are the 8 modes with the largest shares of the heat on this mesh of 250 wavevectors, each with its number of equivalent wavevectors, its frequency, speed and lifetime, and their joint share: branch 3 at q = (1/5, 0, 0), ×4, 28 cm⁻¹, 4.6 km/s, 8.0 ps, 6.3%; branch 3 at q = (1/5, 0, 1/5), ×8, 38 cm⁻¹, 4.3 km/s, 4.1 ps, 4.9%; branch 3 at q = (0, 0, 1/5), ×2, 27 cm⁻¹, 4.4 km/s, 10 ps, 3.9%; branch 2 at q = (1/5, 1/5, 0), ×4, 21 cm⁻¹, 2.9 km/s, 13 ps, 3.5%; branch 2 at q = (1/5, 0, 0), ×4, 14 cm⁻¹, 2.4 km/s, 14 ps, 3.0%; branch 1 at q = (1/5, 0, 1/5), ×8, 18 cm⁻¹, 2.1 km/s, 9.5 ps, 2.9%; branch 1 at q = (1/5, 0, 0), ×4, 12 cm⁻¹, 2.7 km/s, 10 ps, 2.7%; branch 2 at q = (1/5, 0, 1/5), ×8, 20 cm⁻¹, 2.4 km/s, 6.6 ps, 2.5%. The modes nearest Γ also stand for the longer waves that the mesh misses, so their shares, and those of the lowest frequencies, depend on the mesh. The four-phonon rates are sampled at random, so the lifetime and share of a mode that is scattered mostly that way can be far off.", "It would be 13% higher without four-phonon scattering, the same with one isotope of each element, and the same by relaxation times. Tunnelling between modes gives 57% of it, or 0.58 W/(m K), which is left out of the shares of the heat above. Our own correction for the longest sound waves, which phono3py's mesh samples poorly, gives 7% of the conductivity. In grains of 100 nm, whose walls scatter every phonon, it is 0.96 W/(m K), or 95% as much. That includes 0.58 W/(m K) of tunnelling, which was calculated again with the walls' scattering added to the modes' widths. Of the heat in those grains, tunnelling aside, half is carried below 38 cm⁻¹ and nine tenths below 317, and the lowest three branches carry 69%. With tunnelling, the conductivity within such a grain is 0.94 W/(m K) along a, 0.94 along b and 0.98 along c. Tunnelling isn't calculated again for the mean values without four-phonon scattering and with one isotope of each element, but is held at 0.58 W/(m K).", "By the fitted force constants, the lowest optical mode at Γ is 68 cm⁻¹, with 33% of its kinetic energy on Mo, 33% on O (14% on O4) and 29% on Gd; and the lowest mode of the waves that double the cell, at q = (1/2, 0, 1/2), is 37 cm⁻¹, moving the atoms mostly perpendicular to c, with 43% of its kinetic energy on Mo, 27% on O, 18% on Gd and 12% on Na. Under 40 cm⁻¹ the fit can be off by tens of cm⁻¹, and can hide a weak instability. A mode can be low because its atoms are heavy, so these shares needn't show which atom is held most loosely.", "At 600 K its phonons are strongly damped. Heat then also shifts their frequencies, which is left out, and can change the value by a third or more.", "A separate calculation of its harmonic spectrum, by frozen waves, found no imaginary mode at its own wavevectors.", "The remaining notes are on the crystal's structure and ground state.", "The magnetic order is undecided, since the lowest states are too close to rank with confidence."]}, "run_times": {"this_property": ["Drawing of randomly displaced supercells: 6 s on 4 vCPUs (Intel Xeon).", "r²SCAN single point, 40 runs (spin-polarised): from 56 s (156 atoms, 4 k-points) to 3.5 min (260 atoms, 4 k-points) on 16 vCPUs (AMD EPYC), summing to 70 min.", "PBEsol+U single point, 2 runs (52 atoms, spin-polarised): 9 s (16 k-points) and 22 s (4×4×4 k-mesh) on 16 vCPUs (AMD EPYC).", "PBEsol+U relaxation (52 atoms, 16 k-points, spin-polarised, 5 steps): 23 s on 16 vCPUs (AMD EPYC).", "PBEsol+U single point with band energies, 2 runs (52 atoms, 4×4×4 k-mesh, spin-polarised): 28 s (bands at 28 k-points) and 57 s (bands at 33 k-points) on 16 vCPUs (AMD EPYC).", "PBEsol+U DFPT permittivity and Born charges with their ground state (52 atoms, 16 k-points, further k-points of its own for the field's response, spin-polarised): 85 s on 16 vCPUs (AMD EPYC).", "phono3py and FourPhonon, phonon Boltzmann transport with three-phonon scattering and randomly sampled four-phonon processes, after a fit of force constants to given forces (52 atoms, 250 three-phonon q-points): 27 min on 16 vCPUs (Intel Xeon).", "Together these used 27 vCPU-hours."]}}